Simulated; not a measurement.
{"material": "Ge/Si₀.₄₆₈₇₅Ge₀.₄₃₇₅Sn₀.₀₉₃₇₅ on Ge(001)", "family": "junctions of silicon, germanium and tin", "design": {"substrate": "Ge", "face": "001", "first": "Ge", "second": "Si0.46875Ge0.4375Sn0.09375"}, "junction": "Ge/Si₀.₄₆₈₇₅Ge₀.₄₃₇₅Sn₀.₀₉₃₇₅ on Ge(001)", "substrate": "Ge", "face": "001", "method": "VASP. Each layer is strained to the substrate's lattice and relaxed in r²SCAN+rVV10. Its band edges are HSE06's, plus the shift that spin–orbit coupling gives the valence edge in r²SCAN. A superlattice of the two, relaxed in r²SCAN, lines them up. An alloy's conduction edge is the centre of its lowest unfolded valley. Its valence edge comes from the centre of its cell's three top levels, split again by the standard three-band formula, with its parents' calculated splitting under this strain and the cell's own strength of spin–orbit coupling.", "check_against_measurements": {"summary": "Against 19 measured junctions on (001), the barrier for holes missed by 0.10 eV on average, which passed narrowly. Most were measured by only one laboratory each, 17 have pure silicon as one side, and only three differ in tin, by up to 10%. The four barriers for electrons all join silicon to alloys with at most 35% germanium, so those in germanium-rich or tin alloys are unchecked, as are junctions of germanium with its tin alloys, the (110) face and the gaps.", "properties": {"barrier for holes": {"bar": "met", "least_change_taken_as_resolved": "0.2 eV"}, "barrier for electrons": {"bar": "missed, with only four measured junctions against the six needed, though those were 0.05 eV off on average", "least_change_taken_as_resolved": "0.2 eV"}}}, "limits": "The atoms are at rest and the interfaces abrupt. Each layer is taken as coherent and uniform, whether or not it could be grown so. This method's gaps are mostly too small, by up to about 0.3 eV in cubic III–V compounds, 0.5 in cubic II–VI ones and 0.9 in ZnO, so it can close a narrow gap that is really open. Against the centre of the top levels in cells of 256 atoms, in r²SCAN without spin–orbit coupling, an alloy's valence edge was mostly within 0.04 eV, but up to 0.12 too low in alloys of very unlike anions, whose highest, partly localised level lay up to 0.18 above it. The small cell also mixes the valleys, so the conduction edge can lie 0.3 eV above the cell's lowest level, and is then uncertain by about 0.1.", "definition": "A barrier is the step in energy that a carrier meets in passing from the first layer into the second, as the mean of the superlattice's two interfaces. For electrons it is the second layer's conduction edge less the first's, and for holes the first layer's valence edge less the second's.", "barriers_eV": {"HSE06": {"electrons": -0.139, "holes": 0.184}, "HSE06 with spin–orbit coupling": {"electrons": -0.139, "holes": 0.212}}, "alignment_as_calculated": "of type II, with electrons in the second layer and holes in the first, whose edges lie 0.58 eV apart, though its smaller barrier is near enough to zero for the method's error to change the type", "first_layer": {"material": "Ge", "cell": "four atoms", "unstrained_a_by_Vegards_law_A": 5.65, "mean_strain_in_plane_percent": 0.0, "strain_along_growth_axis_percent": 0.0, "mean_tensile_stress_in_plane_GPa": -0.0, "mean_bond_lengths_A": {"Ge–Ge": 2.447}, "band_gap_eV": {"HSE06": 0.812, "HSE06 with spin–orbit coupling": 0.716}, "HSE06_valleys_above_conduction_edge_eV": {"L": [-0.0, -0.0, 0.0, 0.0], "Γ": [0.09], "Δ": [0.24, 0.24, 0.24], "X": [0.44, 0.44, 0.44]}, "r2SCAN_splitting_of_top_two_valence_bands_eV": 0.0, "structure_before_relaxing": {"cell_A": [[3.995, 0.0, 0.0], [0.0, 3.995, 0.0], [0.0, 0.0, 5.65]], "symbols": ["Ge", "Ge", "Ge", "Ge"], "positions_A": [[0.0, 0.0, 0.706], [1.998, 0.0, 2.119], [1.998, 1.998, 3.531], [0.0, 1.998, 4.944]]}, "structure_after_relaxing": {"cell_A": [[3.995, 0.0, 0.0], [0.0, 3.995, 0.0], [0.0, 0.0, 5.65]], "symbols": ["Ge", "Ge", "Ge", "Ge"], "positions_A": [[0.0, 0.0, 0.706], [1.998, 0.0, 2.119], [1.998, 1.998, 3.531], [0.0, 1.998, 4.944]]}}, "second_layer": {"material": "Si0.46875Ge0.4375Sn0.09375", "cell": "one special quasirandom structure of 32 atoms", "unstrained_a_by_Vegards_law_A": 5.631, "mean_strain_in_plane_percent": 0.34, "strain_along_growth_axis_percent": -0.45, "mean_tensile_stress_in_plane_GPa": 0.6, "mean_bond_lengths_A": {"Ge–Ge": 2.463, "Ge–Sn": 2.577, "Si–Ge": 2.416, "Si–Si": 2.375, "Si–Sn": 2.532}, "band_gap_eV": {"HSE06": 0.856, "HSE06 with spin–orbit coupling": 0.788}, "HSE06_valleys_above_conduction_edge_eV": {"Δ": [0.11, 0.11, 0.0], "X": [0.2, 0.19, 0.09], "L": [0.33, 0.26, 0.34, 0.25], "Γ": [1.04]}, "splitting_of_top_two_valence_bands_from_its_parents_under_this_strain_eV": 0.031, "small_cells_own_highest_level_above_the_valence_edge_eV": 0.042, "structure_before_relaxing": {"cell_A": [[7.99, 0.0, 0.0], [0.0, 7.99, 0.0], [0.0, 0.0, 11.226]], "symbols": ["Si", "Ge", "Ge", "Si", "Ge", "Si", "Si", "Si", "Sn", "Si", "Si", "Ge", "Ge", "Si", "Si", "Si", "Si", "Ge", "Ge", "Sn", "Si", "Ge", "Ge", "Si", "Si", "Ge", "Ge", "Ge", "Ge", "Si", "Sn", "Ge"], "positions_A": [[0.0, 0.0, 0.702], [1.998, 0.0, 2.105], [1.998, 1.998, 3.508], [0.0, 1.998, 4.912], [0.0, 0.0, 6.315], [1.998, 0.0, 7.718], [1.998, 1.998, 9.121], [0.0, 1.998, 10.525], [0.0, 3.995, 0.702], [1.998, 3.995, 2.105], [1.998, 5.993, 3.508], [0.0, 5.993, 4.912], [0.0, 3.995, 6.315], [1.998, 3.995, 7.718], [1.998, 5.993, 9.121], [0.0, 5.993, 10.525], [3.995, 0.0, 0.702], [5.993, 0.0, 2.105], [5.993, 1.998, 3.508], [3.995, 1.998, 4.912], [3.995, 0.0, 6.315], [5.993, 0.0, 7.718], [5.993, 1.998, 9.121], [3.995, 1.998, 10.525], [3.995, 3.995, 0.702], [5.993, 3.995, 2.105], [5.993, 5.993, 3.508], [3.995, 5.993, 4.912], [3.995, 3.995, 6.315], [5.993, 3.995, 7.718], [5.993, 5.993, 9.121], [3.995, 5.993, 10.525]]}, "structure_after_relaxing": {"cell_A": [[7.99, 0.0, 0.0], [0.0, 7.99, 0.0], [0.0, 0.0, 11.211]], "symbols": ["Si", "Ge", "Ge", "Si", "Ge", "Si", "Si", "Si", "Sn", "Si", "Si", "Ge", "Ge", "Si", "Si", "Si", "Si", "Ge", "Ge", "Sn", "Si", "Ge", "Ge", "Si", "Si", "Ge", "Ge", "Ge", "Ge", "Si", "Sn", "Ge"], "positions_A": [[0.035, 0.009, 0.64], [1.981, -0.013, 2.07], [1.905, 2.014, 3.436], [0.03, 2.004, 4.879], [0.059, 0.037, 6.281], [2.023, -0.008, 7.747], [2.015, 1.973, 9.101], [0.034, 1.89, 10.417], [0.051, 4.005, 0.662], [2.09, 4.019, 2.173], [2.02, 5.987, 3.495], [0.035, 5.979, 4.886], [0.026, 3.948, 6.316], [1.977, 3.999, 7.796], [1.983, 6.015, 9.096], [0.134, 6.122, 10.492], [3.966, 0.035, 0.689], [6.014, -0.007, 2.007], [6.087, 1.976, 3.463], [3.969, 1.966, 4.936], [3.939, -0.078, 6.393], [5.971, 0.069, 7.619], [5.966, 1.995, 9.119], [3.949, 1.999, 10.529], [3.934, 3.954, 0.726], [5.897, 4.002, 2.111], [5.968, 6.014, 3.513], [3.956, 6.027, 4.946], [3.971, 4.068, 6.427], [6.015, 3.913, 7.677], [6.013, 5.986, 9.129], [3.871, 5.984, 10.6]]}}, "superlattice_before_relaxing": {"cell_A": [[7.99, 0.0, 0.0], [0.0, 7.99, 0.0], [0.0, 0.0, 33.766]], "symbols": ["Ge", "Ge", "Ge", "Ge", "Ge", "Ge", "Ge", "Ge", "Ge", "Ge", "Ge", "Ge", "Ge", "Ge", "Ge", "Ge", "Ge", "Ge", "Ge", "Ge", "Ge", "Ge", "Ge", "Ge", "Ge", "Ge", "Ge", "Ge", "Ge", "Ge", "Ge", "Ge", "Ge", "Ge", "Ge", "Ge", "Ge", "Ge", "Ge", "Ge", "Ge", "Ge", "Ge", "Ge", "Ge", "Ge", "Ge", "Ge", "Si", "Ge", "Ge", "Si", "Ge", "Si", "Si", "Si", "Sn", "Si", "Si", "Ge", "Ge", "Si", "Si", "Si", "Si", "Ge", "Ge", "Sn", "Si", "Ge", "Ge", "Si", "Si", "Ge", "Ge", "Ge", "Ge", "Si", "Sn", "Ge", "Si", "Ge", "Ge", "Si", "Sn", "Si", "Si", "Ge", "Si", "Ge", "Ge", "Sn", "Si", "Ge", "Ge", "Ge"], "positions_A": [[7.99, 7.99, 0.706], [1.998, 7.99, 2.119], [1.998, 1.998, 3.531], [7.99, 1.998, 4.944], [7.99, 7.99, 6.356], [1.998, 7.99, 7.769], [1.998, 1.998, 9.181], [7.99, 1.998, 10.594], [7.99, 7.99, 12.006], [1.998, 7.99, 13.419], [1.998, 1.998, 14.831], [7.99, 1.998, 16.244], [7.99, 3.995, 0.706], [1.998, 3.995, 2.119], [1.998, 5.993, 3.531], [7.99, 5.993, 4.944], [7.99, 3.995, 6.356], [1.998, 3.995, 7.769], [1.998, 5.993, 9.181], [7.99, 5.993, 10.594], [7.99, 3.995, 12.006], [1.998, 3.995, 13.419], [1.998, 5.993, 14.831], [7.99, 5.993, 16.244], [3.995, 7.99, 0.706], [5.993, 7.99, 2.119], [5.993, 1.998, 3.531], [3.995, 1.998, 4.944], [3.995, 7.99, 6.356], [5.993, 7.99, 7.769], [5.993, 1.998, 9.181], [3.995, 1.998, 10.594], [3.995, 7.99, 12.006], [5.993, 7.99, 13.419], [5.993, 1.998, 14.831], [3.995, 1.998, 16.244], [3.995, 3.995, 0.706], [5.993, 3.995, 2.119], [5.993, 5.993, 3.531], [3.995, 5.993, 4.944], [3.995, 3.995, 6.356], [5.993, 3.995, 7.769], [5.993, 5.993, 9.181], [3.995, 5.993, 10.594], [3.995, 3.995, 12.006], [5.993, 3.995, 13.419], [5.993, 5.993, 14.831], [3.995, 5.993, 16.244], [0.035, 0.009, 17.59], [1.981, 7.978, 19.02], [1.905, 2.014, 20.386], [0.03, 2.004, 21.829], [0.059, 0.037, 23.231], [2.023, 7.982, 24.697], [2.015, 1.973, 26.051], [0.034, 1.89, 27.367], [0.051, 4.005, 17.612], [2.09, 4.019, 19.123], [2.02, 5.987, 20.445], [0.035, 5.979, 21.836], [0.026, 3.948, 23.266], [1.977, 3.999, 24.746], [1.983, 6.015, 26.046], [0.134, 6.122, 27.442], [3.966, 0.035, 17.639], [6.014, 7.983, 18.957], [6.087, 1.976, 20.413], [3.969, 1.966, 21.886], [3.939, 7.912, 23.343], [5.971, 0.069, 24.569], [5.966, 1.995, 26.069], [3.949, 1.999, 27.479], [3.934, 3.954, 17.676], [5.897, 4.002, 19.061], [5.968, 6.014, 20.463], [3.956, 6.027, 21.896], [3.971, 4.068, 23.377], [6.015, 3.913, 24.627], [6.013, 5.986, 26.079], [3.871, 5.984, 27.55], [0.035, 0.009, 28.8], [1.981, 7.978, 30.231], [1.905, 2.014, 31.597], [0.03, 2.004, 33.039], [0.051, 4.005, 28.823], [2.09, 4.019, 30.333], [2.02, 5.987, 31.655], [0.035, 5.979, 33.047], [3.966, 0.035, 28.85], [6.014, 7.983, 30.168], [6.087, 1.976, 31.624], [3.969, 1.966, 33.097], [3.934, 3.954, 28.887], [5.897, 4.002, 30.272], [5.968, 6.014, 31.674], [3.956, 6.027, 33.107]]}, "superlattice_after_relaxing": {"cell_A": [[7.99, 0.0, 0.0], [0.0, 7.99, 0.0], [0.0, 0.0, 33.766]], "symbols": ["Ge", "Ge", "Ge", "Ge", "Ge", "Ge", "Ge", "Ge", "Ge", "Ge", "Ge", "Ge", "Ge", "Ge", "Ge", "Ge", "Ge", "Ge", "Ge", "Ge", "Ge", "Ge", "Ge", "Ge", "Ge", "Ge", "Ge", "Ge", "Ge", "Ge", "Ge", "Ge", "Ge", "Ge", "Ge", "Ge", "Ge", "Ge", "Ge", "Ge", "Ge", "Ge", "Ge", "Ge", "Ge", "Ge", "Ge", "Ge", "Si", "Ge", "Ge", "Si", "Ge", "Si", "Si", "Si", "Sn", "Si", "Si", "Ge", "Ge", "Si", "Si", "Si", "Si", "Ge", "Ge", "Sn", "Si", "Ge", "Ge", "Si", "Si", "Ge", "Ge", "Ge", "Ge", "Si", "Sn", "Ge", "Si", "Ge", "Ge", "Si", "Sn", "Si", "Si", "Ge", "Si", "Ge", "Ge", "Sn", "Si", "Ge", "Ge", "Ge"], "positions_A": [[7.995, 8.006, 0.642], [1.956, 7.973, 2.141], [1.991, 2.003, 3.522], [7.988, 2.002, 4.941], [7.991, 8.006, 6.376], [2.001, 7.997, 7.779], [1.996, 2.005, 9.189], [7.988, 2.0, 10.607], [7.986, 7.994, 12.027], [2.036, 7.997, 13.389], [2.02, 1.974, 14.837], [7.995, 1.888, 16.209], [7.987, 3.981, 0.647], [1.972, 4.014, 2.118], [1.956, 5.988, 3.56], [7.993, 5.99, 5.006], [7.99, 3.982, 6.375], [1.999, 3.992, 7.771], [1.993, 5.99, 9.184], [7.987, 5.994, 10.609], [7.988, 3.995, 12.029], [2.002, 3.992, 13.442], [2.035, 6.019, 14.814], [7.983, 6.112, 16.125], [3.993, 7.887, 0.825], [6.036, 7.962, 2.134], [6.0, 2.001, 3.512], [3.997, 1.999, 4.929], [3.994, 7.992, 6.352], [5.988, 7.996, 7.778], [5.992, 2.005, 9.187], [3.994, 2.015, 10.583], [3.996, 7.999, 11.955], [5.95, 8.003, 13.4], [5.964, 1.98, 14.854], [3.983, 1.999, 16.322], [4.0, 4.099, 0.764], [6.021, 4.027, 2.124], [6.035, 5.992, 3.57], [3.994, 5.995, 4.931], [3.995, 3.997, 6.349], [5.991, 3.993, 7.77], [5.995, 5.989, 9.183], [3.995, 5.981, 10.587], [3.993, 3.992, 12.019], [5.984, 3.988, 13.442], [5.947, 6.014, 14.81], [3.995, 5.993, 16.308], [-0.001, -0.037, 17.612], [1.976, 7.932, 19.005], [1.903, 2.011, 20.336], [0.047, 2.002, 21.82], [0.07, 0.042, 23.233], [2.024, 7.983, 24.701], [2.015, 1.972, 26.045], [0.037, 1.89, 27.352], [0.02, 4.042, 17.633], [2.092, 4.052, 19.101], [2.019, 5.981, 20.468], [0.042, 5.976, 21.861], [0.035, 3.939, 23.27], [1.978, 3.994, 24.748], [1.983, 6.012, 26.038], [0.14, 6.118, 27.434], [3.995, -0.006, 17.673], [6.015, 7.97, 19.008], [6.087, 1.972, 20.441], [3.948, 1.962, 21.876], [3.934, 7.917, 23.347], [5.972, 0.072, 24.563], [5.967, 1.995, 26.063], [3.947, 1.999, 27.464], [3.973, 4.002, 17.701], [5.9, 4.01, 19.116], [5.971, 6.013, 20.512], [3.95, 6.026, 21.918], [3.965, 4.058, 23.379], [6.015, 3.905, 24.619], [6.014, 5.981, 26.07], [3.867, 5.981, 27.54], [0.041, 0.013, 28.78], [1.984, 7.991, 30.216], [1.912, 2.003, 31.632], [-0.009, 2.001, 33.03], [0.063, 3.997, 28.81], [2.092, 4.002, 30.337], [2.022, 5.995, 31.618], [0.028, 5.99, 32.984], [3.963, 0.04, 28.827], [6.014, 7.984, 30.125], [6.087, 1.972, 31.576], [4.014, 1.966, 33.102], [3.925, 3.947, 28.873], [5.896, 4.0, 30.233], [5.969, 6.017, 31.616], [3.967, 6.027, 33.046]]}, "run_times": ["r²SCAN+rVV10 relaxation of a strained layer in VASP, 2 runs (4 to 32 atoms): 76 to 2,114 s each on 16 vCPUs (AMD EPYC, Intel Xeon).", "r²SCAN and HSE06 levels of a strained layer in VASP, 2 runs (4 to 32 atoms): 237 to 2,524 s each on 16 vCPUs (AMD EPYC, Intel Xeon).", "r²SCAN levels of a strained layer, without and with spin–orbit coupling, in VASP, 2 runs (4 to 32 atoms): 44 to 820 s each on 16 vCPUs (AMD EPYC).", "r²SCAN relaxation of the superlattice in VASP (96 atoms): 1,025 s on 60 vCPUs (Intel Xeon)."]}